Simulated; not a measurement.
{"formula": "La6SiSe2S3", "space_group": "C2/m", "property": "Bader charges", "method": {"name": "r²SCAN+rVV10, with Bader's analysis of the density", "program": "our DFT code", "known_error": "In our tests on over 100 crystals, our DFT code's and VASP's mean charges of an element differed by 0.01 e in the median, and by about 0.3 e at most, in perchlorates, where our DFT code's match a calculation with all the electrons."}, "notes": ["Sites are numbered by element in the order of the structure's list, and are given only where an element's atoms differ by 0.05 e or more.", "A Bader charge is not an oxidation state: in a salt it's usually smaller, and in an alloy it also counts how the atoms share the space.", "Our own script averages the atoms' charges, and gives any maximum of the density on a bond between two like atoms of a non-metal or metalloid to those atoms.", "Electrons between the atoms, as in an electride, count as an atom's unless the density has a maximum there."], "values": {"mean_charges_e": {"La": 1.57, "Si": -1.91, "Se": -1.46, "S": -1.54}, "charges_of_unlike_sites_e": {"La1": 1.63, "La2": 1.56, "La3": 1.54}, "mean_basin_volumes_Å3": {"La": 23.1, "Si": 34.4, "Se": 32.6, "S": 28.9}}, "structure": {"cell": {"a": 18.486, "b": 4.255, "c": 8.48, "beta": 102.97}, "sites": [["La", "4i", 0.1619, 0, 0.5907], ["La", "4i", 0.1652, 0, 0.0738], ["La", "4i", 0.4983, 0, 0.248], ["Si", "2a", 0, 0, 0], ["Se", "4i", 0.3309, 0, 0.6631], ["S", "2c", 0, 0, 0.5], ["S", "4i", 0.3324, 0, 0.1683]], "relaxed_in": "r²SCAN+rVV10", "starting_structure": "a calculated one from the Alexandria database"}, "ground_state": {"method": "r²SCAN+rVV10", "program": "our DFT code", "energy_above_hull_meV_per_atom": 18, "magnetic_order": "none"}, "run_times": {"this_property": ["Our DFT code, r²SCAN+rVV10 single point with Bader charges (12 atoms, 288 k-points): 24 s on 16 vCPUs (AMD EPYC)."]}}